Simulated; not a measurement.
{"formula": "MnFe3", "space_group": "I4/mmm", "property": "relaxed structure and formation energy", "method": {"name": "r²SCAN", "program": "dft", "known_error": "On magnetic metals in our tests, it missed measured formation enthalpies by 0.08 eV per atom and volumes by 2% on average. Its competing phases and elements may have used any of our builds. Put on one zero, their energies agreed within 0.13 meV per atom in nine of ten, but about one magnetic run in fifty ended in another state."}, "notes": ["A learned potential took the relaxation's first steps, and DFT finished it. No distortion of lower symmetry was looked for, except any that an order of spins or orbitals brings, so the crystal may be unstable against one.", "The hull is built from a list of measured and predicted phases of these elements, in the same method. Most of those were relaxed by a learned potential and then loosely by DFT, which in a few left the potential's cell as it was.", "In our tests the cohesive energies of 22 transition metals missed by 0.4 eV per atom on average, and a compound carries its elements' errors in proportion.", "The states at the Fermi level are averaged over about 0.1 eV.", "A label such as Fe1 counts that element's sites, in the structure's order.", "The formation energy is relative to antiferromagnetic δ-Mn (lower in r²SCAN than its usual form) and ferromagnetic bcc Fe.", "r²SCAN puts the magnetic metals Cr, Fe and Co too low in energy beside many of their compounds, so one that has been made can seem unstable, most of all where that element is among its competing phases. In our tests, the formation energies of CoSb, Co₂P, Zr₂Co, HfCo₂, FeGe, FeSi and Cr₃Si lay about 0.1 to 0.2 eV per atom above measured ones, but those of Pt's alloys with Cr or Fe (CrPt₃, FePt, FePt₃ and Fe₃Pt) lay about as far below.", "r²SCAN can give a metal moments that are too large, or that the real one lacks, and can choose the wrong order."], "caution": "Some of these results are doubtful; see the notes after them.", "values": {"formation_energy_eV_per_atom": 0.121, "energy_above_hull_meV_per_atom": 121, "cohesive_energy_eV_per_atom": 4.18, "band_gap_eV": 0.0, "states_at_fermi_level_per_eV_per_atom": 0.63, "unenhanced_sommerfeld_coefficient_mJ_per_K2_per_mol_of_atoms": 1.49, "density_g_per_cm3": 7.33, "volume_Å3_per_atom": 12.59, "magnetic_order": "ferromagnetic", "kind_of_order_is_decided_in_this_method": true, "net_moment_μB_per_formula_unit": 11.72, "dimensions_of_bonding": 3, "is_polar": false, "nearest_neighbours_Å": {"Fe–Fe": 2.52, "Mn–Fe": 2.54}, "neighbours": {"Mn": "13 Fe (8 at 2.54, 4 at 2.91 and 1 at 2.95 Å) and 1 Mn at 2.97 Å", "Fe1": "4 Mn at 2.54 Å and 10 Fe (4 at 2.55, 4 at 2.91 and 2 at 2.97 Å)", "Fe2": "10 Fe (4 at 2.52, 4 at 2.91 and 2 at 2.97 Å) and 4 Mn at 2.54 Å", "Fe3": "8 Fe (4 at 2.52 and 4 at 2.55 Å) and 5 Mn (4 at 2.91 and 1 at 2.95 Å)"}, "lowest_mixture_of_other_formulas": [{"formula": "Fe", "share_of_atoms": 0.75}, {"formula": "Mn", "share_of_atoms": 0.25}], "energy_above_that_mixture_meV_per_atom": 121}, "structure": {"cell": {"a": 4.118, "c": 11.878}, "sites": [["Mn", "4e", 0, 0, 0.1249], ["Fe", "4c", 0, 0.5, 0], ["Fe", "4d", 0, 0.5, 0.25], ["Fe", "4e", 0, 0, 0.3729]], "relaxed_in": "r²SCAN", "before_relaxation": {"source": "a calculated one from the Alexandria database", "space_group": "I4/mmm", "cell": {"a": 3.535, "c": 14.219}, "sites": [["Mn", "4e", 0, 0, 0.1256], ["Fe", "4c", 0, 0.5, 0], ["Fe", "4d", 0, 0.5, 0.25], ["Fe", "4e", 0, 0, 0.3778]]}}, "notes_on_the_results": {"notes": ["The crystal's relaxation moved far from the starting structure.", "Another structure of this formula, one from the Materials Project in space group P4/mmm, lies 42 meV per atom below the crystal. That structure has a formation energy of 0.080 eV per atom and 12.1 Å³ per atom, and is listed with 4 atoms in its primitive cell. On its own mesh of k-points, that structure's gap is zero in r²SCAN."]}, "run_times": {"relaxation_and_ground_state": ["The learned potential PET-OMat, first guess at the structure, which DFT may not use (8 atoms): 9 s on 4 vCPUs (AMD EPYC).", "r²SCAN single point, 19 runs (8 atoms, spin-polarised): from 8 s (100 k-points) to 69 s (512 k-points, light settings) on 4 vCPUs (AMD EPYC), summing to 7.5 min.", "r²SCAN single point, 15 runs (spin-polarised): from 13 s (16 atoms, 256 k-points, light settings) to 45 s (32 atoms, 240 k-points) on 16 vCPUs (AMD EPYC), summing to 5.2 min.", "r²SCAN relaxation, 11 runs (spin-polarised): from 4 s (8 atoms, 400 k-points, 2 steps) to 2.1 min (32 atoms, 240 k-points, 7 steps) on 16 vCPUs (AMD EPYC), summing to 6.8 min.", "r²SCAN single point, 3 runs (8 atoms, 512 k-points, spin-polarised, light settings): 42 to 81 s each on 4 vCPUs (AMD EPYC), summing to 2.9 min.", "r²SCAN single point with band energies (8 atoms, 864 k-points, bands at 187 k-points, spin-polarised): 14 s on 16 vCPUs (AMD EPYC).", "Together these used 4.0 vCPU-hours."]}}